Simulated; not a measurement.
{"material": "amorphous SiO₂/largely crystalline HfO₂ with an oxide layer of 50% Ce and 50% Sn", "family": "dipole layers between amorphous silica and largely crystalline hafnia", "design": {"dopant": "Sn", "codopant": "Ce", "share": 50}, "added_cations_1e14_per_cm2": {"Ce": 3.63, "Sn": 3.63}, "method": "Learned potentials made this structure. NEP89 quenched the two films, and PET-MAD relaxed them, and then, with every mass set to 25 u, melted the middle of the stack at 5000 K, held it at 3200 K for 4.5 ps, cooled it to 1400 K in 9 ps and then to 100 K, and relaxed it. r²SCAN at 500 eV (PAW, Γ point, dipole correction) then relaxed it for up to 12 steps, towards 0.12 eV/Å. Atoms tagged 0 stayed where the potentials put them, and those tagged 2 moved as one body. The undoped stacks' and crystalline oxides' values were calculated beforehand in the DFT code, with the same PAW files. A threshold shift is the vacuum step of a blank, which is the same stack with a layer of HfO₂, less this stack's.", "check_against_measurements": "This method missed its check: for six elements, differences between mean shifts were 0.32 V off, where 0.25 was allowed and predicting no change gives 0.44. That supports a large change's direction, and not its size. The other quantities are unchecked. No measured shift was compared for Ce. No measured shift was compared for Sn.", "limits": "There is no silicon channel, gate metal or fixed charge, and the layer was put at the interface by hand. The potentials have no explicit long-range electrostatics. PET-MAD's energies favour large dipoles more than r²SCAN's do, so it probably exaggerates differences between layers. The slab's free faces can set its gap. The melt's height is fixed by an assumed volume for each oxide, which the added thickness mostly repeats.", "note": "This is one small glass. Its step scatters from glass to glass by 0.6 to 1.2 V, depending on the layer, so only the mean of many is a prediction. A state's shares are as the DFT code divides it among the atoms, and another division would give other shares.", "zero_of_the_shifts": "The blank only adds HfO₂ to HfO₂, which should shift nothing, yet its vacuum step lies 0.26 ± 0.05 V from that of the stack with no layer, for an unknown cause. So the zero of these shifts is unsure by about that much, and those from the blank were mostly more negative than the measured ones.", "threshold_shift_of_all_cells_V": {"mean": -0.331, "standard_error": 0.055, "cells": 119, "mean_from_the_stack_with_no_layer": -0.073}, "r2SCAN": {"vacuum_step_hafnia_less_silica_eV": -2.174, "slab_gap_eV": 1.358, "highest_filled_state_shares": {"O": 0.52, "Si": 0.02, "Hf": 0.01, "Ce": 0.04, "Sn": 0.42}, "lowest_empty_state_shares": {"O": 0.03, "Si": 0.0, "Hf": 0.0, "Ce": 0.96, "Sn": 0.0}, "threshold_shift_V": 0.752, "largest_force_left_eV_per_angstrom": 0.119, "dopants": {"Ce": {"effective_coordination_number": 4.28, "oxygen_bond_angstrom": 2.19, "share_of_its_oxygens_on_Si": 0.56, "share_of_its_oxygens_on_Hf": 0.28}, "Sn": {"effective_coordination_number": 4.1, "oxygen_bond_angstrom": 2.031, "share_of_its_oxygens_on_Si": 0.56, "share_of_its_oxygens_on_Hf": 0.25}}, "Si_O_Si_bridges": 37, "oxygens_on_one_Si": 22, "O_O_bonds": 1}, "structure_from_the_learned_potentials": {"cell_angstrom": [10.5, 10.5, 30.0], "elements": "O O Si O O O O O O Si Si O Si Si Si O O O Si O O O Si O O O Si Si O O Si O O O Si O Si O O Si O O O O O Si O Si O Si Si O O Si Si Si O O O O O Si O O O O Si Si O O O O Hf Hf O Hf O O Hf O Hf O O Hf Hf O Hf O Hf O O O O O O Hf O O O O O Hf O Hf O O Hf Hf O O Hf O O O O O O O O O Hf O O O O Hf O O Hf Hf Hf O O Hf O Hf Hf O O O O O Hf O O O O O O O O Ce Ce Sn Sn O Ce Sn Ce O O O O Sn O O O O", "tags": "100001000111110101000100000111101001000111011101100111001001000100101010111212121111222121222211111122111121212122212122121122121111222222221122111111111111111111111111", "positions_angstrom": [[5.263, 4.152, 10.4], [2.27, 1.735, 8.618], [4.449, 5.534, 6.421], [8.019, 7.15, 5.428], [8.524, 3.012, 6.652], [8.671, 4.213, 11.244], [5.318, 6.712, 5.68], [0.569, 9.319, 8.868], [6.514, 10.289, 7.918], [2.817, 0.74, 9.837], [1.597, 9.053, 11.564], [6.044, 8.565, 10.1], [6.368, 4.465, 14.641], [9.487, 9.131, 17.611], [6.81, 8.898, 8.736], [9.188, 1.749, 13.121], [5.598, 1.404, 6.055], [8.341, 9.161, 9.377], [6.651, 0.181, 6.32], [6.735, 7.722, 7.626], [9.37, 0.597, 8.072], [6.622, 1.261, 17.13], [8.494, 4.187, 7.765], [1.124, 5.967, 8.544], [9.398, 8.479, 7.119], [2.342, 7.92, 7.397], [1.857, 1.486, 7.03], [9.318, 3.056, 10.295], [5.532, 3.612, 15.713], [8.765, 8.45, 19.01], [4.012, 8.083, 13.143], [7.057, 4.287, 8.465], [0.387, 3.703, 17.682], [2.818, 5.676, 6.326], [5.484, 4.293, 8.81], [6.858, 5.91, 15.101], [4.62, 2.615, 6.553], [8.17, 0.663, 5.883], [8.886, 5.684, 7.349], [6.612, 8.601, 11.65], [0.084, 9.077, 12.136], [5.351, 4.584, 13.305], [1.88, 10.378, 6.798], [2.703, 8.935, 12.729], [1.778, 7.77, 10.541], [0.82, 6.537, 10.046], [4.791, 5.529, 8.016], [3.802, 5.157, 13.172], [7.682, 9.754, 11.976], [1.972, 9.331, 8.032], [1.638, 6.504, 7.077], [10.161, 7.746, 17.102], [0.862, 3.681, 14.744], [7.664, 2.109, 13.533], [9.27, 1.555, 6.748], [6.573, 7.714, 6.006], [0.765, 5.414, 11.214], [0.367, 1.914, 6.471], [4.869, 4.063, 5.821], [4.009, 1.39, 10.644], [4.868, 2.918, 8.155], [9.285, 6.987, 6.467], [3.149, 9.836, 9.024], [7.309, 7.158, 12.056], [9.59, 3.572, 8.793], [6.321, 9.27, 5.533], [7.934, 0.835, 16.264], [9.541, 9.507, 8.375], [1.704, 0.098, 10.919], [3.066, 2.214, 6.233], [9.741, 7.004, 9.99], [0.346, 6.641, 6.075], [4.945, 4.514, 20.426], [8.355, 4.376, 20.386], [9.239, 1.714, 16.586], [3.104, 0.713, 23.035], [4.194, 1.856, 13.645], [8.354, 9.805, 22.556], [2.969, 6.948, 19.226], [6.603, 7.4, 24.569], [8.198, 9.833, 20.463], [10.126, 5.725, 20.818], [8.31, 0.716, 19.077], [6.674, 7.055, 19.044], [10.104, 5.961, 23.046], [3.1, 4.587, 24.52], [8.357, 3.296, 24.142], [9.565, 5.846, 13.383], [4.855, 8.548, 24.14], [6.667, 5.777, 20.89], [1.355, 7.077, 22.754], [4.852, 1.832, 22.749], [4.854, 7.079, 22.751], [3.102, 9.837, 24.503], [6.632, 3.274, 20.736], [10.24, 6.578, 18.759], [8.327, 5.864, 18.902], [0.047, 10.21, 18.207], [10.143, 3.14, 20.357], [2.974, 6.913, 17.213], [10.102, 7.399, 24.569], [3.104, 5.96, 23.046], [6.096, 7.908, 17.376], [4.817, 9.893, 20.414], [3.001, 2.766, 16.878], [10.081, 0.138, 20.917], [6.603, 5.963, 23.043], [9.916, 1.93, 18.44], [10.108, 2.146, 24.563], [1.473, 1.439, 19.075], [8.354, 8.551, 24.141], [6.563, 2.034, 12.371], [8.359, 4.555, 22.563], [1.358, 1.831, 22.744], [1.349, 9.802, 22.556], [6.491, 8.587, 20.327], [6.606, 9.843, 24.512], [3.068, 3.317, 20.373], [4.859, 9.804, 22.557], [10.109, 4.589, 24.52], [1.267, 4.261, 20.548], [3.104, 2.143, 24.569], [6.567, 0.563, 20.883], [8.406, 1.727, 10.29], [4.849, 4.553, 22.563], [4.853, 3.296, 24.144], [1.176, 8.055, 19.632], [6.604, 4.59, 24.514], [4.324, 8.342, 16.622], [6.612, 1.977, 19.111], [1.258, 10.065, 20.066], [3.016, 0.202, 20.921], [8.352, 7.08, 22.752], [10.106, 0.712, 23.036], [6.604, 2.149, 24.565], [1.354, 8.546, 24.14], [6.604, 0.714, 23.037], [3.106, 7.397, 24.572], [10.103, 9.841, 24.511], [8.355, 1.831, 22.749], [3.13, 5.802, 20.961], [8.225, 3.19, 18.724], [1.357, 3.295, 24.142], [1.354, 4.551, 22.561], [5.06, 3.335, 18.753], [1.504, 5.495, 18.952], [7.668, 3.603, 14.171], [3.083, 3.989, 12.292], [5.318, 8.828, 12.564], [4.779, 0.835, 19.04], [10.318, 4.956, 17.241], [1.988, 4.686, 16.298], [9.439, 0.312, 11.469], [8.348, 7.174, 14.565], [3.321, 2.17, 18.733], [4.026, 10.266, 16.413], [0.533, 3.874, 12.8], [4.775, 2.768, 11.839], [4.729, 1.596, 15.541], [7.28, 1.02, 14.756], [3.055, 5.289, 14.603], [0.194, 2.55, 11.032], [3.863, 6.608, 12.479], [8.929, 6.139, 11.541], [4.216, 7.971, 14.726], [4.893, 6.073, 19.092], [8.42, 9.775, 16.573], [3.862, 8.732, 19.115]]}, "structure_after_r2SCAN": {"cell_angstrom": [10.5, 10.5, 30.0], "elements": "O O Si O O O O O O Si Si O Si Si Si O O O Si O O O Si O O O Si Si O O Si O O O Si O Si O O Si O O O O O Si O Si O Si Si O O Si Si Si O O O O O Si O O O O Si Si O O O O Hf Hf O Hf O O Hf O Hf O O Hf Hf O Hf O Hf O O O O O O Hf O O O O O Hf O Hf O O Hf Hf O O Hf O O O O O O O O O Hf O O O O Hf O O Hf Hf Hf O O Hf O Hf Hf O O O O O Hf O O O O O O O O Ce Ce Sn Sn O Ce Sn Ce O O O O Sn O O O O", "tags": "100001000111110101000100000111101001000111011101100111001001000100101010111212121111222121222211111122111121212122212122121122121111222222221122111111111111111111111111", "positions_angstrom": [[5.204, 4.189, 10.396], [2.27, 1.735, 8.618], [4.449, 5.534, 6.421], [8.019, 7.15, 5.428], [8.524, 3.012, 6.652], [8.633, 4.249, 11.228], [5.318, 6.712, 5.68], [0.569, 9.319, 8.868], [6.514, 10.289, 7.918], [2.784, 0.737, 9.834], [1.482, 9.098, 11.526], [5.997, 8.561, 10.075], [6.165, 4.582, 14.672], [9.0, 9.313, 17.686], [6.81, 8.898, 8.736], [8.987, 1.837, 13.17], [5.598, 1.404, 6.055], [8.332, 9.173, 9.386], [6.651, 0.181, 6.32], [6.735, 7.722, 7.626], [9.37, 0.597, 8.072], [6.185, 1.439, 17.162], [8.494, 4.187, 7.765], [1.124, 5.967, 8.544], [9.398, 8.479, 7.119], [2.342, 7.92, 7.397], [1.857, 1.486, 7.03], [9.24, 3.064, 10.283], [5.31, 3.771, 15.762], [8.244, 8.648, 19.066], [3.826, 8.128, 13.162], [7.057, 4.287, 8.465], [-0.054, 3.89, 17.755], [2.818, 5.676, 6.326], [5.484, 4.293, 8.81], [6.684, 6.04, 15.078], [4.62, 2.615, 6.553], [8.17, 0.663, 5.883], [8.886, 5.684, 7.349], [6.489, 8.574, 11.641], [-0.044, 9.1, 12.063], [5.149, 4.685, 13.337], [1.88, 10.378, 6.798], [2.563, 9.031, 12.724], [1.716, 7.79, 10.548], [0.781, 6.554, 10.028], [4.791, 5.529, 8.016], [3.578, 5.186, 13.229], [7.514, 9.753, 12.008], [1.972, 9.331, 8.032], [1.638, 6.504, 7.077], [9.69, 7.936, 17.178], [0.517, 3.807, 14.812], [7.453, 2.214, 13.556], [9.27, 1.555, 6.748], [6.573, 7.714, 6.006], [0.674, 5.463, 11.23], [0.367, 1.914, 6.471], [4.869, 4.063, 5.821], [3.937, 1.414, 10.675], [4.868, 2.918, 8.155], [9.285, 6.987, 6.467], [3.149, 9.836, 9.024], [7.235, 7.146, 12.029], [9.59, 3.572, 8.793], [6.321, 9.27, 5.533], [7.514, 1.016, 16.316], [9.541, 9.507, 8.375], [1.63, 0.122, 10.874], [3.066, 2.214, 6.233], [9.694, 7.005, 9.933], [0.346, 6.641, 6.075], [4.44, 4.716, 20.478], [7.858, 4.576, 20.441], [8.809, 1.89, 16.677], [2.588, 0.897, 23.099], [4.037, 1.987, 13.635], [7.838, 9.989, 22.62], [2.467, 7.156, 19.264], [6.086, 7.584, 24.633], [7.691, 10.04, 20.519], [9.623, 5.923, 20.886], [7.817, 0.916, 19.143], [6.179, 7.264, 19.117], [9.587, 6.144, 23.11], [2.584, 4.77, 24.584], [7.841, 3.48, 24.206], [9.439, 5.904, 13.374], [4.339, 8.732, 24.204], [6.157, 5.982, 20.96], [0.839, 7.261, 22.818], [4.336, 2.015, 22.813], [4.338, 7.263, 22.815], [2.586, 10.021, 24.567], [6.13, 3.479, 20.782], [9.745, 6.758, 18.81], [7.824, 6.061, 18.972], [-0.448, 10.388, 18.303], [9.659, 3.35, 20.424], [2.492, 7.131, 17.251], [9.586, 7.583, 24.633], [2.588, 6.144, 23.11], [5.581, 8.132, 17.479], [4.306, 10.118, 20.477], [2.585, 2.973, 16.908], [9.589, 0.336, 20.97], [6.087, 6.147, 23.107], [9.448, 2.116, 18.524], [9.592, 2.33, 24.626], [1.008, 1.619, 19.102], [7.838, 8.734, 24.205], [6.438, 2.128, 12.324], [7.843, 4.739, 22.627], [0.842, 2.014, 22.808], [0.833, 9.986, 22.62], [5.972, 8.807, 20.379], [6.09, 10.026, 24.576], [2.565, 3.518, 20.399], [4.343, 9.987, 22.621], [9.592, 4.773, 24.584], [0.781, 4.48, 20.602], [2.588, 2.327, 24.633], [6.065, 0.774, 20.945], [8.306, 1.757, 10.254], [4.333, 4.737, 22.627], [4.337, 3.48, 24.208], [0.655, 8.24, 19.705], [6.088, 4.773, 24.578], [3.856, 8.547, 16.632], [6.134, 2.185, 19.152], [0.772, 10.24, 20.126], [2.512, 0.436, 21.0], [7.836, 7.263, 22.816], [9.59, 0.895, 23.1], [6.088, 2.333, 24.629], [0.838, 8.73, 24.204], [6.088, 0.898, 23.101], [2.59, 7.581, 24.636], [9.587, 10.024, 24.575], [7.839, 2.014, 22.813], [2.608, 6.001, 21.022], [7.749, 3.387, 18.789], [0.84, 3.479, 24.206], [0.838, 4.735, 22.625], [4.564, 3.542, 18.804], [1.012, 5.708, 19.006], [7.448, 3.708, 14.188], [2.908, 4.032, 12.294], [5.184, 8.734, 12.552], [4.291, 1.037, 19.08], [9.846, 5.12, 17.297], [1.527, 4.863, 16.316], [9.247, 0.346, 11.525], [8.175, 7.254, 14.478], [2.834, 2.364, 18.76], [3.563, 10.458, 16.447], [0.382, 3.901, 12.784], [4.648, 2.847, 11.831], [4.348, 1.823, 15.597], [6.972, 1.168, 14.777], [2.805, 5.27, 14.651], [0.085, 2.546, 11.077], [3.584, 6.646, 12.559], [8.898, 6.186, 11.508], [3.979, 8.092, 14.758], [4.384, 6.28, 19.165], [7.96, 9.95, 16.629], [3.284, 8.968, 19.231]]}, "run_times": ["melt and quench of 2 cells with the learned potential PET-MAD, 64 runs (168 atoms): 2,200 to 5,643 s each on 4 vCPUs (AMD EPYC, Intel Xeon).", "r²SCAN relaxation, 127 runs (168 atoms): 482 to 7,716 s each on 16 vCPUs (AMD EPYC, Intel Xeon).", "HSE06 single point, 4 runs (168 atoms): 494 to 1,278 s each on 16 vCPUs (AMD EPYC, Intel Xeon)."]}